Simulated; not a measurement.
{"formula": "KOsONCl5", "space_group": "P2_1/m", "property": "magnetic ground state among collinear orders", "method": {"name": "r²SCAN+rVV10", "program": "dft", "known_error": "On insulators without a U in our tests, it told rightly whether a magnet has a net moment or is an antiferromagnet in 124 of 135, missed measured ordered moments by 0.4 μB on average, and gave an order to 9 of 22 that really have none. Its competing phases and elements may have used any of our builds. Put on one zero, their energies agreed within 0.13 meV per atom in nine of ten, but about one magnetic run in fifty ended in another state."}, "notes": ["The moments are spins alone, and a site's is that within a sphere whose radius is about 0.4 of its atom's shortest bond. That holds only a third to three quarters of a 4d or 5d ion's spin.", "A label such as Cl2 counts that element's sites, in the structure's order.", "The values with spin–orbit coupling rest on a further run, with no atom moved and the spins started along c. All the others leave it out.", "Without a U, the gap in r²SCAN+rVV10 of a compound with moments on an open d shell can be several times too narrow.", "The magnetic orders were compared without spin–orbit coupling, which is strong on Os, and can change which is lowest."], "caution": "Some of these results are doubtful; see the notes after them.", "structure": {"cell": {"a": 5.763, "b": 6.783, "c": 11.186, "beta": 100.55}, "sites": [["K", "2e", 0.2314, 0.25, 0.4112], ["Os", "2e", 0.0556, 0.25, 0.7705], ["O", "2e", 0.4386, 0.25, 0.9774], ["N", "2e", 0.2842, 0.25, 0.8972], ["Cl", "2e", 0.7555, 0.25, 0.5935], ["Cl", "4f", 0.1594, 0.5049, 0.1544], ["Cl", "4f", 0.2397, 0.007, 0.6705]], "relaxed_in": "r²SCAN+rVV10", "starting_structure": "a calculated one from the Open Quantum Materials Database"}, "values": {"magnetic_order": "antiferromagnetic", "kind_of_order_is_decided_in_this_method": true, "net_moment_μB_per_formula_unit": 0.0, "site_moments_μB": {"Os": [0.38, -0.38], "O": [0.03, -0.03], "Cl2": [0.06, -0.06], "Cl3": [0.04, -0.04]}, "with_spin_orbit": {"sizes_of_spin_moments_μB": {"Os": 0.37}}, "without_it_on_the_same_k_points": {"sizes_of_spin_moments_μB": {"Os": 0.38}}, "list_of_orders": [{"order": "the ground state's order (spins opposed in none of the Os–Os pairs at 5.77 Å, half at 6.28 Å, all at 6.81 Å and half at 6.86 Å)", "energy_meV_per_magnetic_atom": -11.3}, {"order": "spins opposed in all of the Os–Os pairs at 5.77 Å, half at 6.28 Å, all at 6.81 Å and half at 6.86 Å", "energy_meV_per_magnetic_atom": -11.0}, {"order": "spins opposed in none of the Os–Os pairs at 5.77 Å, none at 6.28 Å, none at 6.81 Å and all at 6.86 Å", "energy_meV_per_magnetic_atom": -0.1}, {"order": "spins opposed in none of the Os–Os pairs at 5.77 Å, all at 6.28 Å, none at 6.81 Å and all at 6.86 Å", "energy_meV_per_magnetic_atom": -0.1}, {"order": "parallel spins", "energy_meV_per_magnetic_atom": 0}]}, "ground_state": {"method": "r²SCAN+rVV10", "program": "dft", "energy_above_hull_meV_per_atom": 17}, "notes_on_the_results": {"notes": ["By their coarse meshes of k-points, the list's energies can be several meV off.", "Started from a learned potential's guess instead, DFT relaxes the crystal into another form, with space group P2_1/m and 24.91 Å³ per atom, which is 4 meV per atom lower. That form is antiferromagnetic, with moments of up to 0.38 μB within atomic spheres.", "Spins are parallel out to 5.76 Å, and opposed in half of the Os–Os pairs at 6.28 Å and in all at 6.78 Å. The spins form (010) layers 3.4 Å apart, two up and two down.", "This is the lowest state found from 11 collinear starts. The list's distances and energies, per Os, are from rougher runs with fewer k-points, on the structure relaxed from parallel spins. With the two compared states relaxed and with the full k-points, this state lies 11.8 meV per Os below parallel spins. The list leaves out further states, from 0.0 up."]}}